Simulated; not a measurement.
{"formula": "Ti2VGa2", "space_group": "P4/mbm", "property": "magnetic ground state among collinear orders", "method": {"name": "r²SCAN", "program": "dft", "known_error": "On metals of V to Ni other than oxides and halides in our tests, it told rightly whether a magnet has a net moment or is an antiferromagnet in 82 of 96, made strong magnets' net moments 14% too large on average, and gave moments to 13 of 22 that have no magnetic order. Its competing phases and elements may have used any of our builds. Put on one zero, their energies agreed within 0.13 meV per atom in nine of ten, but about one magnetic run in fifty ended in another state."}, "notes": ["The moments are spins alone, and a site's is that within a sphere whose radius is about 0.4 of its atom's shortest bond.", "Plain r²SCAN's moments in the antiferromagnetic metals that we tested were about right where the measured ones are large, but 1 to 2 μB too high where those are about 2 μB or less. Plain r²SCAN also gives moments, small or large, to many metals that have no magnetic order."], "caution": "Some of these results are doubtful; see the notes after them.", "values": {"magnetic_order": "antiferromagnetic", "kind_of_order_is_decided_in_this_method": true, "net_moment_μB_per_formula_unit": 0.0, "site_moments_μB": {"V": [2.01, -2.01], "Ga": [0.04, -0.04]}, "list_of_orders": [{"order": "the ground state's order (spins opposed in all of the V–V pairs at 3.46 Å, none at 4.79 Å and none at 6.78 Å)", "energy_meV_per_magnetic_atom": -158}, {"order": "spins opposed in all of the V–V pairs at 3.46 Å, half at 4.79 Å and half at 6.78 Å", "energy_meV_per_magnetic_atom": -120}, {"order": "spins opposed in all of the V–V pairs at 3.46 Å, all at 4.79 Å and none at 6.78 Å", "energy_meV_per_magnetic_atom": -112}, {"order": "spins opposed in all of the V–V pairs at 3.46 Å, half at 4.79 Å and all at 6.78 Å", "energy_meV_per_magnetic_atom": -109}, {"order": "parallel spins", "energy_meV_per_magnetic_atom": 0}]}, "structure": {"cell": {"a": 6.778, "c": 3.457}, "sites": [["Ti", "4g", 0.1736, 0.6736, 0], ["V", "2b", 0, 0, 0.5], ["Ga", "4h", 0.3713, 0.8713, 0.5]], "relaxed_in": "r²SCAN", "starting_structure": "a calculated one from the Alexandria database"}, "ground_state": {"method": "r²SCAN", "program": "dft", "energy_above_hull_meV_per_atom": 31}, "notes_on_the_results": {"notes": ["By their coarse meshes of k-points, the list's energies can be several meV off.", "Spins are opposed in all of the V–V pairs at 3.46 Å and in none at 4.79 Å. The spins form alternating (001) layers, 3.5 Å apart.", "This is the lowest state found from ten collinear starts. The list's distances and energies, per V, are from rougher runs with fewer k-points, on the structure relaxed from parallel spins. With the full k-points, and relaxed only where that promised a gain, this state lies 157 meV per V below parallel spins. Relaxing this order promised next to no gain, so its structure is the one to which the parallel start relaxed. The list leaves out further states, from −95 up."]}}